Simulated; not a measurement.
{"formula": "CaCrIrO6", "space_group": "P-31c", "property": "altermagnetism and spin splitting", "method": {"name": "r²SCAN", "program": "dft", "known_error": "Its classing of a given order agreed with a second analysis for all 137 antiferromagnets in our tests, so it is as sure as the calculated order and structure."}, "notes": ["The values leave out spin–orbit coupling.", "The remaining notes are on the crystal's structure and ground state.", "The magnetic orders were compared without spin–orbit coupling, which is strong on Ir, and can change which is lowest.", "r²SCAN can choose the wrong magnetic order, or give one to a crystal that really has none."], "caution": "The crystal's structure or ground state is in some doubt; see the notes after the results.", "values": {"is_altermagnet": false, "largest_spin_moment_within_a_sphere_μB": 1.58}, "structure": {"cell": {"a": 5.068, "c": 9.948}, "sites": [["Ca", "2b", 0, 0, 0], ["Cr", "2c", "1/3", "2/3", 0.25], ["Ir", "2d", "2/3", "1/3", 0.25], ["O", "12i", -0.0054, 0.3683, 0.6457]], "relaxed_in": "r²SCAN", "starting_structure": "a calculated one from the Alexandria database"}, "ground_state": {"method": "r²SCAN", "program": "dft", "energy_above_hull_meV_per_atom": 183, "magnetic_order": "antiferromagnetic"}, "notes_on_the_results": {"notes": ["In the calculated order, spins are opposed in 2/3 of the Cr–Ir pairs at 2.93 Å. The real crystal's pattern can be another.", "It isn't an altermagnet, since a translation takes one spin's atoms to the other's, which makes the two spins' bands the same at every k-point. None of the orders that were searched is one.", "The remaining notes are on the crystal's structure and ground state.", "In its magnetic order, a distortion strains the crystal by up to 1.1% and shifts atoms by up to 0.04 Å, which is averaged out in the structure that is given.", "The ground state's band edges weren't searched for again with spin–orbit coupling, so its gap with that may be too wide.", "Without a U, the gap in r²SCAN of a compound with moments on an open d shell can be several times too narrow."]}}